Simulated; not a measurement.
{"material": "Two layers of InSe, parallel, under a vertical pressure of 8 GPa", "series": ["Two layers of InSe, parallel: the vertical pressure changes"], "method": "Plane-wave PAW DFT in VASP, with static nuclei and a dipole correction, for a free-standing stack. It's relaxed in r²SCAN+rVV10 at 380 eV and 9×9 k-points, and again in each of rev-vdW-DF2, optB86b-vdW and LDA, on that method's own lattice. The lattice is the lone layer's. HSE06-D3(BJ) gives single points on the r²SCAN+rVV10 structures, at 380 eV and 9×9 k-points. Levels are generalised Kohn–Sham ones, on the mesh and the lines of symmetry, or for HSE06 on its mesh and at the main method's edges and valleys. Spin–orbit coupling is left out unless it's named, and starts with spin were tried in r²SCAN+rVV10. Each layer's type of structure is assumed, and it may never have been made in that form. The whole upper layer is shifted along the cell's long diagonal, and at each shift only its mean place in the plane is held. Each stacking keeps its symmetry, which in the hollows is threefold. Barriers and stresses are read from a Fourier series through those energies and slopes. The pressure is a constant force on the outermost atoms, whose work the energies include. Real bilayers switch by moving their walls, so the barrier gives no coercive field. The FFT grids are set by hand, so that compared runs share them, and VASP warns wherever one is under its accurate size.", "definitions": "In the eclipsed stacking the facing anions lie over each other, and the hollow ones are a third and two thirds of the cell's long diagonal from it. A stacking's letters are its planes' sites from the bottom, with capitals for the anions and a space between layers. Two layers are parallel if the sites run the same way from the first plane of each to its second. The binding energy is against the layers alone on the same lattice, per area of one interface, and a spacing is between the facing planes of atoms. The potential's step is the electrostatic potential in the vacuum above less that below, and so is positive where the dipole points up. An electron's vacuum level is that much higher below than above. The polarisation is the dipole per area, which is ε₀ times the step. The moved electrons are those that cross the middle of a gap as the layers are put together.", "known_errors": ["Against measurements, r²SCAN+rVV10's mean absolute error, as a share of their mean, is 16% for the steps of BN's and four dichalcogenides' parallel stacks of 2 to 6 layers (chiefly Wang et al., arXiv:2108.07659, and Cao et al., arXiv:2407.20303; 14 values, mostly too low; 18% in changes between like cases, with 13 of 16 the right way; mark met); 2.8% for a BN bilayer's steps up to 1.7 GPa (arXiv:2609.30491; 5 values, mostly too high; 13% in changes between like cases, with 10 of 10 the right way; mark met); 6% for the splittings at K between the layers of WSe₂ (2 values; 36% in changes between like cases, with 1 of 1 the right way; mark met); 7% for bilayers' shear modes (10 values, mostly too low; 29% in changes between like cases, with 4 of 4 the right way; mark met); 6% for their breathing modes (7 values, mostly too low; 48% in changes between like cases, with 5 of 5 the right way; mark met); 51% for a shear wall's width in WS₂ (Weston et al., arXiv:1911.12664, who don't define it; 1 value, too high; mark missed); 0.3% for hexagonal layers' lattice constants, against their bulk crystals' (11 values, mostly too high; 2.2% in changes between like cases, with 53 of 53 the right way; mark met); 1.6% for the distances between layers' middles, against their bulk crystals' (13 values, mostly too high; 3.4% in changes between like cases, with 67 of 67 the right way; mark met). The marks are our own, and were set beforehand.", "Barriers and binding energies weren't checked against measurements. In an early sample of these bilayers, the bridge's energy differs from the RPA's by 6% (40 cases, and 30% at worst) in r²SCAN+rVV10, and by 77% (40 cases, mostly above, and 124% at worst) in HSE06-D3(BJ). Neither the RPA nor HSE06-D3(BJ) has its own spacings, on which that energy depends steeply.", "The LDA has no long-range dispersion. Its binding energies in an early sample of bilayers differ from r²SCAN+rVV10's by 34% (144 cases, mostly below, and 50% at worst).", "In an early sample, Quantum ESPRESSO differs from VASP by 7% (47 cases, mostly below, and at worst −9.9 against +1.9 mV) in the step, and 11% (56 cases, mostly below, and 18% at worst) in the bridge's energy. Each such percentage is the sum of the differences' sizes over the sum of the values'. A later case can differ by more than the sample's worst.", "A Janus layer's own step differs between the codes through Quantum ESPRESSO's potentials, which were made for PBE. In one MoSSe layer its step is 11% under VASP's with PseudoDojo's and 5% over with SG15's, while harder potentials move VASP's by under 2%.", "Band edges and gaps weren't checked against measurements. These methods' gaps, HSE06's included, are usually under a free layer's quasiparticle gap."], "layers_from_the_bottom": [{"layer": "InSe", "structure": "of GaSe's type", "r²SCAN+rVV10": {"own_lattice_constant_A": 4.005, "strain_percent": 0.0, "size_of_its_own_step_V": 0.0}}], "symmetry": "The two hollow stackings are each other's mirror images, with the same energy and opposite dipoles. So only the first is listed, and the bridge and the eclipsed stacking have no vertical dipole.", "lattice_constant_A": {"r²SCAN+rVV10": 4.005, "rev-vdW-DF2": 4.035, "optB86b-vdW": 4.022, "LDA": 3.951}, "stackings": {"first hollow": {"sites": "AbbA BccB", "spacing_A": {"r²SCAN+rVV10": 2.441, "rev-vdW-DF2": 2.347, "optB86b-vdW": 2.352, "LDA": 2.296}, "potential's_step_mV": {"r²SCAN+rVV10": -0.4, "rev-vdW-DF2": -5.7, "optB86b-vdW": -10.3, "LDA": -22.3, "HSE06-D3(BJ)": 4.4}, "upward_force_left_on_the_upper_layer_eV_per_A_per_cell": {"HSE06-D3(BJ)": -0.205}, "electrons_moved_up_1e12_per_cm2": {"r²SCAN+rVV10": [0.72]}, "rise_of_the_mean_potential_at_the_atoms_between_the_layers_mV": {"r²SCAN+rVV10": 4.3, "rev-vdW-DF2": -0.6, "rev-vdW-DF2 with spin–orbit coupling": -1.0, "optB86b-vdW": -5.2, "LDA": -17.9, "HSE06": 10.0}, "shear_mode_of_rigid_layers_per_cm": {"r²SCAN+rVV10": 30.2, "rev-vdW-DF2": 31.2, "optB86b-vdW": 31.1, "LDA": 32.4}, "breathing_mode_of_rigid_layers_per_cm": {"r²SCAN+rVV10": 51.4, "rev-vdW-DF2": 52.3, "optB86b-vdW": 52.2, "LDA": 54.0}, "gap_eV": {"r²SCAN+rVV10": 1.209, "rev-vdW-DF2": 0.679, "rev-vdW-DF2 with spin–orbit coupling": 0.659, "optB86b-vdW": 0.748, "LDA": 0.817, "HSE06": 1.532}, "valence_and_conduction_edges_against_the_vacuum_above_eV": {"r²SCAN+rVV10": [-5.574, -4.365], "rev-vdW-DF2": [-5.548, -4.869], "rev-vdW-DF2 with spin–orbit coupling": [-5.522, -4.863], "optB86b-vdW": [-5.515, -4.767], "LDA": [-5.51, -4.693], "HSE06": [-5.774, -4.243]}, "their_places": {"r²SCAN+rVV10": ["0.19 of the way from Γ to K, with 52% and 48% on the layers from the bottom", "Γ, with 43% and 57% on the layers from the bottom"], "rev-vdW-DF2 with spin–orbit coupling": ["0.23 of the way from Γ to K, with 53% and 47% on the layers from the bottom", "Γ, with 42% and 58% on the layers from the bottom"], "HSE06": ["0.19 of the way from Γ to K, with 52% and 48% on the layers from the bottom", "Γ, with 43% and 57% on the layers from the bottom"]}}, "bridge": {"sites": "midway between the hollows", "energy_over_the_first_hollow_meV_per_cell": {"r²SCAN+rVV10": 108.93, "LDA": 117.12, "HSE06-D3(BJ)": 127.03}, "spacing_A": {"r²SCAN+rVV10": 2.569, "LDA": 2.434}, "upward_force_left_on_the_upper_layer_eV_per_A_per_cell": {"HSE06-D3(BJ)": -0.187}}, "eclipsed": {"sites": "AbbA AbbA", "energy_over_the_first_hollow_meV_per_cell": {"r²SCAN+rVV10": 593.6, "rev-vdW-DF2": 625.18, "optB86b-vdW": 621.27, "LDA": 610.63, "HSE06-D3(BJ)": 670.38}, "spacing_A": {"r²SCAN+rVV10": 3.181, "rev-vdW-DF2": 3.12, "optB86b-vdW": 3.121, "LDA": 3.081}, "upward_force_left_on_the_upper_layer_eV_per_A_per_cell": {"HSE06-D3(BJ)": -0.15}}}, "sliding_between_the_hollows": {"change_in_the_step_from_the_first_to_the_second_mV": {"r²SCAN+rVV10": 0.9, "rev-vdW-DF2": 11.5, "optB86b-vdW": 20.6, "LDA": 44.6, "HSE06-D3(BJ)": -8.7}, "half_the_change_in_polarisation_pC_per_m": {"r²SCAN+rVV10": 0.004, "rev-vdW-DF2": 0.051, "optB86b-vdW": 0.091, "LDA": 0.197, "HSE06-D3(BJ)": 0.039}, "methods_agree_on_that_change's_sign": "no", "barrier_from_the_lower_hollow_meV_per_cell": {"r²SCAN+rVV10": 108.93, "LDA": 117.12}, "barrier_from_the_lower_hollow_meV_per_A2": {"r²SCAN+rVV10": 7.842, "LDA": 8.662}, "largest_shear_stress_out_of_the_lower_hollow_MPa": {"r²SCAN+rVV10": 1746.0, "rev-vdW-DF2": 1881.0, "optB86b-vdW": 1887.0, "LDA": 1981.0}}, "lone_wall_between_opposite_domains": {"model": "These are worked out from each method's sliding curve and the layer's stiffness, by the continuum Frenkel–Kontorova model of two flat sheets that share the strain, and not from a cell with a wall in it. A shear wall runs along the slip, and a tensile one across it. The width is the slip over its steepest gradient.", "layer's_C11_and_C12_N_per_m": {"r²SCAN+rVV10": [59.9, 17.5], "rev-vdW-DF2": [51.9, 13.9], "optB86b-vdW": [52.7, 14.4], "LDA": [57.5, 16.5]}, "shear_wall's_energy_eV_per_nm": {"r²SCAN+rVV10": 1.454, "rev-vdW-DF2": 1.377, "optB86b-vdW": 1.371, "LDA": 1.464}, "shear_wall's_width_nm": {"r²SCAN+rVV10": 1.5, "rev-vdW-DF2": 1.4, "optB86b-vdW": 1.4, "LDA": 1.39}, "tensile_wall's_energy_eV_per_nm": {"r²SCAN+rVV10": 2.444, "rev-vdW-DF2": 2.274, "optB86b-vdW": 2.274, "LDA": 2.452}, "tensile_wall's_width_nm": {"r²SCAN+rVV10": 2.52, "rev-vdW-DF2": 2.31, "optB86b-vdW": 2.33, "LDA": 2.32}}, "r²SCAN+rVV10_along_the_long_diagonal": {"shift_from_the_eclipsed_stacking_A": [0.0, 1.156, 2.312, 2.89, 3.469], "energy_meV_per_cell": [593.6, 260.76, 0.0, 50.08, 108.93], "spacing_A": [3.181, 2.621, 2.441, 2.484, 2.569], "potential's_step_mV": [0.0, 25.2, -0.4, 5.5, 0.0]}, "r²SCAN+rVV10_structure_in_the_first_hollow": {"cell_A": [[3.4685, -2.0026, 0.0], [3.4685, 2.0026, 0.0], [0.0, 0.0, 28.0]], "fractional_positions": {"Se": "0.0000 0.0000 0.2751; 0.0000 0.0000 0.4565; 0.3333 0.3333 0.5437; 0.3333 0.3333 0.7248", "In": "0.3333 0.3333 0.3175; 0.3333 0.3333 0.4135; 0.6667 0.6667 0.5865; 0.6667 0.6667 0.6824"}}, "run_times": ["r²SCAN+rVV10 relaxation in VASP, 5 runs (4 to 8 atoms): 88 to 1,005 s each on 8 vCPUs (AMD EPYC, Intel Xeon).", "r²SCAN+rVV10 relaxation in VASP, 7 runs (4 to 8 atoms): 197 to 1,811 s each on 16 vCPUs (AMD EPYC, Intel Xeon).", "r²SCAN+rVV10 single point and bands in VASP (8 atoms): 397 s on 16 vCPUs (AMD EPYC).", "r²SCAN+rVV10 single points in VASP (8 atoms): 1,006 s on 8 vCPUs (AMD EPYC).", "rev-vdW-DF2 relaxation in VASP, 9 runs (4 to 8 atoms): 66 to 1,141 s each on 8 vCPUs (AMD EPYC, Intel Xeon).", "rev-vdW-DF2 single point and bands in VASP (8 atoms): 130 s on 16 vCPUs (AMD EPYC).", "rev-vdW-DF2 single point and bands with spin–orbit coupling in VASP (8 atoms): 554 s on 32 vCPUs (AMD EPYC).", "rev-vdW-DF2 single points in VASP (8 atoms): 389 s on 8 vCPUs (AMD EPYC).", "optB86b-vdW relaxation in VASP, 9 runs (4 to 8 atoms): 85 to 952 s each on 8 vCPUs (AMD EPYC, Intel Xeon).", "optB86b-vdW single point and bands in VASP (8 atoms): 86 s on 16 vCPUs (AMD EPYC).", "optB86b-vdW single points in VASP (8 atoms): 306 s on 8 vCPUs (Intel Xeon).", "LDA relaxation in VASP, 9 runs (4 to 8 atoms): 34 to 902 s each on 8 vCPUs (AMD EPYC, Intel Xeon).", "LDA single point and bands in VASP (8 atoms): 126 s on 16 vCPUs (AMD EPYC).", "LDA single points in VASP (8 atoms): 183 s on 8 vCPUs (Intel Xeon).", "HSE06-D3(BJ) single point in VASP, 3 runs (8 atoms): 1,406 to 5,529 s each on 32 vCPUs (AMD EPYC, Intel Xeon).", "r²SCAN+rVV10 single points with spin in VASP (8 atoms): 952 s on 8 vCPUs (Intel Xeon).", "r²SCAN+rVV10 single points of the layers, together and alone, in VASP (8 atoms): 454 s on 8 vCPUs (AMD EPYC)."]}